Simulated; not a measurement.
{"formula": "Y3Pt3In2Sn", "space_group": "Amm2", "property": "Bader charges", "method": {"name": "r²SCAN, with Bader's analysis of the density", "program": "our DFT code", "known_error": "In our tests on over 100 crystals, our DFT code's and VASP's mean charges of an element differed by 0.01 e in the median, and by about 0.3 e at most, in perchlorates, where our DFT code's match a calculation with all the electrons."}, "notes": ["Sites are numbered by element in the order of the structure's list, and are given only where an element's atoms differ by 0.05 e or more.", "A Bader charge is not an oxidation state: in a salt it's usually smaller, and in an alloy it also counts how the atoms share the space.", "Our own script averages the atoms' charges, and gives any maximum of the density on a bond between two like atoms of a non-metal or metalloid to those atoms.", "Electrons between the atoms, as in an electride, count as an atom's unless the density has a maximum there.", "The values leave out spin–orbit coupling."], "structure": {"cell": {"a": 3.881, "b": 13.169, "c": 7.621}, "sites": [["Y", "2a", 0, 0, 0], ["Y", "4d", 0, 0.2043, 0.3936], ["Pt", "2a", 0, 0, 0.5909], ["Pt", "4e", 0.5, 0.166, 0.0969], ["In", "4e", 0.5, 0.1298, 0.7267], ["Sn", "2b", 0.5, 0, 0.3359]], "relaxed_in": "r²SCAN", "starting_structure": "a calculated one from the Open Quantum Materials Database"}, "values": {"mean_charges_e": {"Y": 1.75, "Pt": -1.8, "In": 0.08, "Sn": 0.01}, "charges_of_unlike_sites_e": {"Pt1": -1.61, "Pt2": -1.9}, "mean_basin_volumes_Å3": {"Y": 15.2, "Pt": 27.8, "In": 21.4, "Sn": 22.9}}, "ground_state": {"method": "r²SCAN", "program": "our DFT code", "energy_above_hull_meV_per_atom": 0, "magnetic_order": "none"}, "run_times": {"this_property": ["Our DFT code, r²SCAN single point with Bader charges (9 atoms, 480 k-points): 51 s on 4 vCPUs (AMD EPYC)."]}}